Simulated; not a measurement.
{"material": "P-6m2 WN(10-10) on Fm-3m TiC(100)", "family": "joints between two conductors", "design": {"substrate": "TiC", "film": "WN", "fit": 1}, "method": "One abrupt interface between two stoichiometric slabs in vacuum, at 0 K, with the film strained to the substrate. Indices are on the axes of each space group's standard setting. Each crystal was relaxed beforehand in r²SCAN+rVV10 in VASP. The learned potential PET-MAD ranked its faces and endings, and with D3 chose the arrangement, and but for magnetic metals and some other magnets set the film's thinning and inner displacements and each slab's far face, which DFT holds as they are. r²SCAN+rVV10 in our DFT code (PAW, 480 eV, dipole correction) relaxed up to 6 Å on each side of the interface, and the same atoms of each slab alone, for up to three pairs of endings. The values are those of the pair with the highest work of separation less the cost of its two cuts, which is the potential's less what the bare slabs gain in DFT.", "check_against_measurements": {"summary": "The works were compared with published values for 30 pairs. The 6 pairs of solid elements, whose values rest on estimated surface energies, were 0.27 J/m² off (root mean square), but the 24 of a metal on a carbide, nitride or boride, mostly measured as liquid drops and then raised by 28% (the median by which the solid metals' calculated surface energies exceed their liquids' measured surface tensions), were 1.3 J/m² too high on average, and their differences hardly beat predicting none (1.15 against 1.26 J/m²). The work functions of 41 faces, nearly all of elements, were 0.31 eV off, and 0.11 eV too low on average. Works between other compounds, and the distance, are unchecked. About a fifth of the library was added after this comparison: most of its magnets, ordered alloys and semimetals, every crystal of over 24 atoms, and those with Pr, Nd or a noble gas.", "properties": {"work of separation": {"bar": "missed, with an error in a change of 1.18 J/m², against a bar of 0.45 and 1.44 for predicting no change", "least_change_taken_as_resolved": "1.45 J/m²"}, "contact potential": {"bar": "missed, with an error in a change of 0.41 eV, against a bar of 0.30 and 0.82 for predicting no change", "least_change_taken_as_resolved": "0.45 eV"}}}, "warnings": ["Nothing tests how far the two crystals would react in time, or whether this interface could be grown. Other faces, endings or oxygen contents can give very different values."], "substrate": {"formula": "TiC", "space_group": "Fm-3m", "lattice_lengths_A": [4.326, 4.326, 4.326], "face": "(100)", "cells_in_the_ending": 1, "outer_planes_before_relaxing": "TiC, TiC at 2.2 Å", "on_the_relaxed_bare_face": "each element's outermost atom lies at a depth of 0.0 Å for C and 0.1 Å for Ti", "bare_work_function_eV": 4.63}, "film": {"formula": "WN", "space_group": "P-6m2", "lattice_lengths_A": [2.845, 2.845, 2.888], "face": "(10-10)", "cells_in_the_ending": 1, "outer_planes_before_relaxing": "N, W at 0.8 Å, N at 2.5 Å", "on_the_relaxed_bare_face": "each element's outermost atom lies at a depth of 0.0 Å for N and 0.7 Å for W", "note": "The lattice lengths are the unstrained crystal's, and the bare levels the strained film's.", "bare_work_function_eV": 5.05}, "fit": "9 cells of WN(10-10) on 8 of TiC(100), with [0001] along [001], in 74.9 Å² and 186 atoms; the film is strained by +1.4% and −0.1% in the plane and −0.3% along its normal", "values": {"work_of_separation_J_per_m2": 0.69, "shortest_distance_across_A": 2.57, "contact_potential_eV": 0.42}, "standard_errors": {}, "definitions": {"work_of_separation_J_per_m2": "The energy to part the interface into two relaxed slabs, with the film still strained.", "shortest_distance_across_A": "The shortest distance between an atom of the substrate and one of the film.", "contact_potential_eV": "The film's work function less the substrate's, on the bare faces that join."}, "search": ["the learned potential PET-MAD, with D3's dispersion, relaxed 32 placings, and has a work of separation of 0.82 J/m² for this one", "TiC ends, before relaxing and in one cell of its face, in TiC, TiC at 2.2 Å", "WN ends, before relaxing and in one cell of its face, in N, W at 0.8 Å, N at 2.5 Å"], "other_endings": [], "bonding": "shortest distance across 2.57 Å (N–Ti, the film's atom first); contacts within 1.17 times their covalent radii and 0.7 Å of both atoms' shortest: N–Ti 5.3 per nm² at 2.57–2.61 Å, W–Ti 5.3 per nm² at 3.41–3.42 Å", "structure": {"cell_A": [[6.118, 6.118, 0.0], [-6.118, 6.118, 0.0], [0.0, 0.0, 38.4]], "symbols": "Ti C Ti C Ti C Ti C Ti C Ti C Ti C Ti C Ti C Ti C Ti C Ti C Ti C Ti C Ti C Ti C Ti C Ti C Ti C Ti C Ti C Ti C Ti C Ti C Ti C Ti C Ti C Ti C Ti C Ti C Ti C Ti C Ti C Ti C Ti C Ti C Ti C Ti C Ti C Ti C Ti C Ti C Ti C Ti C Ti C Ti C Ti C Ti C W N W N W N W N W N W N W N W N W N W N W N W N W N W N W N W N W N W N W N W N W N W N W N W N W N W N W N W N W N W N W N W N W N W N W N W N W N W N W N W N W N W N W N W N W N", "substrate_atoms": 96, "positions_from_the_learned_potential_A": [[-1.53, 4.59, 7.49], [3.06, 9.18, 7.39], [-3.06, 3.06, 9.58], [-1.53, 4.59, 9.56], [-1.53, 4.59, 11.72], [3.06, 9.18, 11.72], [-3.06, 3.06, 13.89], [-1.53, 4.59, 13.88], [-1.53, 4.56, 16.04], [3.06, 9.17, 16.05], [3.04, 9.19, 18.24], [-1.53, 4.56, 18.17], [-1.53, 7.65, 7.49], [-3.06, 6.12, 7.39], [-3.06, 6.12, 9.58], [-1.53, 7.65, 9.56], [-1.53, 7.65, 11.72], [-3.06, 6.12, 11.72], [-3.06, 6.12, 13.88], [-1.53, 7.65, 13.88], [-1.53, 7.65, 16.03], [-3.06, 6.12, 16.06], [-3.05, 6.12, 18.13], [-1.53, 7.65, 18.17], [1.53, 1.53, 7.49], [6.12, 6.12, 7.39], [-0.0, 0.0, 9.58], [1.53, 1.53, 9.56], [1.53, 1.53, 11.72], [-0.0, 12.23, 11.72], [-0.0, 0.0, 13.89], [-4.59, 7.65, 13.88], [1.5, 1.53, 16.04], [-0.0, 12.23, 16.05], [0.02, 12.22, 18.24], [1.5, 1.53, 18.17], [1.53, 4.59, 7.49], [-0.0, 3.06, 7.39], [-0.0, 3.06, 9.58], [1.53, 4.59, 9.56], [1.53, 4.59, 11.72], [-0.0, 3.06, 11.72], [-0.0, 3.06, 13.89], [1.53, 4.59, 13.88], [1.53, 4.59, 16.03], [-0.0, 3.06, 16.05], [0.02, 3.07, 18.24], [1.53, 4.59, 18.15], [1.53, 7.65, 7.49], [-0.0, 6.12, 7.39], [-0.0, 6.12, 9.58], [1.53, 7.65, 9.56], [1.53, 7.65, 11.72], [-0.0, 6.12, 11.72], [-0.0, 6.12, 13.88], [1.53, 7.65, 13.88], [1.56, 7.65, 16.04], [-0.0, 6.12, 16.06], [-0.0, 6.12, 18.13], [1.55, 7.65, 18.17], [1.53, 10.71, 7.49], [-0.0, 9.18, 7.39], [-0.0, 9.18, 9.58], [1.53, 10.71, 9.56], [-4.59, 4.59, 11.72], [-0.0, 9.18, 11.72], [-0.0, 9.18, 13.88], [1.53, 10.7, 13.88], [-4.59, 4.59, 16.03], [-0.0, 9.17, 16.06], [-0.01, 9.17, 18.13], [1.53, 10.71, 18.15], [4.59, 4.59, 7.49], [3.06, 3.06, 7.39], [3.06, 3.06, 9.58], [4.59, 4.59, 9.56], [4.59, 4.59, 11.72], [-3.06, 9.18, 11.72], [3.06, 3.06, 13.88], [-1.53, 10.7, 13.88], [4.59, 4.62, 16.04], [-3.06, 9.17, 16.06], [-3.05, 9.17, 18.13], [4.59, 4.61, 18.17], [4.59, 7.65, 7.49], [3.06, 6.12, 7.39], [3.06, 6.12, 9.58], [4.59, 7.65, 9.56], [-1.53, 1.53, 11.72], [3.06, 6.12, 11.72], [3.06, 6.12, 13.89], [4.59, 7.65, 13.88], [-1.53, 1.53, 16.05], [3.06, 6.12, 16.05], [3.04, 6.1, 18.24], [4.59, 7.65, 18.16], [-1.56, 3.57, 31.01], [0.48, 3.57, 30.31], [-0.54, 2.55, 28.66], [1.5, 2.55, 27.82], [-1.56, 3.56, 26.19], [0.48, 3.56, 25.38], [-0.54, 2.54, 23.73], [1.5, 2.55, 22.96], [-1.55, 3.55, 21.31], [0.45, 3.51, 20.58], [0.48, 5.6, 31.01], [2.52, 5.61, 30.31], [1.5, 4.59, 28.66], [3.54, 4.59, 27.82], [0.48, 5.6, 26.19], [2.52, 5.6, 25.38], [1.5, 4.58, 23.73], [3.54, 4.59, 22.96], [0.49, 5.61, 21.31], [2.58, 5.65, 20.59], [2.52, 7.64, 31.01], [4.56, 7.64, 30.31], [3.54, 6.63, 28.66], [5.58, 6.62, 27.82], [2.52, 7.64, 26.19], [4.56, 7.64, 25.38], [3.55, 6.62, 23.73], [5.59, 6.62, 22.98], [2.54, 7.64, 21.31], [4.57, 7.64, 20.72], [0.48, 1.53, 31.01], [-3.6, 7.64, 30.31], [-4.62, 6.63, 28.66], [-2.58, 6.62, 27.82], [0.48, 1.52, 26.19], [-3.6, 7.64, 25.38], [-4.61, 6.62, 23.73], [-2.58, 6.62, 22.98], [0.49, 1.52, 21.31], [-3.56, 7.63, 20.66], [2.52, 3.57, 31.01], [-1.56, 9.68, 30.31], [-2.58, 8.67, 28.66], [-0.54, 8.66, 27.82], [2.52, 3.56, 26.19], [-1.56, 9.68, 25.38], [-2.58, 8.67, 23.73], [-0.53, 8.67, 22.98], [2.54, 3.55, 21.31], [-1.55, 9.65, 20.65], [4.56, 5.6, 31.01], [0.48, 11.72, 30.31], [-0.54, 10.71, 28.66], [1.5, 10.7, 27.82], [4.56, 5.6, 26.19], [0.48, 11.72, 25.38], [-0.53, 10.7, 23.73], [1.51, 10.7, 22.94], [4.58, 5.6, 21.31], [0.45, 11.76, 20.58], [-3.6, 5.6, 31.01], [-1.56, 5.61, 30.31], [-2.58, 4.59, 28.66], [-0.54, 4.59, 27.82], [-3.6, 5.6, 26.19], [-1.56, 5.6, 25.38], [-2.58, 4.59, 23.73], [-0.53, 4.58, 22.96], [-3.58, 5.6, 21.3], [-1.55, 5.63, 20.66], [-1.56, 7.64, 31.01], [0.48, 7.64, 30.31], [-0.54, 6.63, 28.66], [1.5, 6.62, 27.82], [-1.56, 7.64, 26.19], [0.48, 7.64, 25.38], [-0.53, 6.62, 23.73], [1.51, 6.62, 22.96], [-1.55, 7.64, 21.33], [0.46, 7.63, 20.65], [0.48, 9.68, 31.01], [2.52, 9.68, 30.31], [1.5, 8.67, 28.66], [3.54, 8.66, 27.82], [0.48, 9.68, 26.19], [2.52, 9.68, 25.38], [1.5, 8.67, 23.73], [3.54, 8.67, 22.98], [0.49, 9.67, 21.3], [2.57, 9.64, 20.59]], "relaxed_positions_A": [[-1.53, 4.59, 7.49], [3.06, 9.18, 7.39], [-3.06, 3.06, 9.58], [-1.53, 4.59, 9.56], [-1.53, 4.59, 11.72], [3.06, 9.18, 11.72], [-3.06, 3.06, 13.89], [-1.53, 4.59, 13.88], [-1.53, 4.57, 16.03], [3.06, 9.18, 16.05], [3.04, 9.19, 18.19], [-1.53, 4.58, 18.18], [-1.53, 7.65, 7.49], [-3.06, 6.12, 7.39], [-3.06, 6.12, 9.58], [-1.53, 7.65, 9.56], [-1.53, 7.65, 11.72], [-3.06, 6.12, 11.72], [-3.06, 6.12, 13.88], [-1.53, 7.65, 13.88], [-1.53, 7.65, 16.02], [-3.06, 6.12, 16.04], [-3.05, 6.12, 18.11], [-1.53, 7.65, 18.18], [1.53, 1.53, 7.49], [6.12, 6.12, 7.39], [-0.0, 0.0, 9.58], [1.53, 1.53, 9.56], [1.53, 1.53, 11.72], [-0.0, 12.23, 11.72], [-0.0, 0.0, 13.89], [-4.59, 7.65, 13.88], [1.51, 1.53, 16.03], [-0.0, 12.24, 16.05], [0.01, 12.22, 18.19], [1.52, 1.53, 18.18], [1.53, 4.59, 7.49], [-0.0, 3.06, 7.39], [-0.0, 3.06, 9.58], [1.53, 4.59, 9.56], [1.53, 4.59, 11.72], [-0.0, 3.06, 11.72], [-0.0, 3.06, 13.89], [1.53, 4.59, 13.89], [1.53, 4.59, 16.03], [-0.0, 3.06, 16.05], [0.01, 3.07, 18.2], [1.53, 4.59, 18.19], [1.53, 7.65, 7.49], [-0.0, 6.12, 7.39], [-0.0, 6.12, 9.58], [1.53, 7.65, 9.56], [1.53, 7.65, 11.72], [-0.0, 6.12, 11.72], [-0.0, 6.12, 13.88], [1.53, 7.65, 13.88], [1.55, 7.65, 16.03], [0.0, 6.12, 16.05], [-0.01, 6.13, 18.11], [1.53, 7.65, 18.18], [1.53, 10.71, 7.49], [-0.0, 9.18, 7.39], [-0.0, 9.18, 9.58], [1.53, 10.71, 9.56], [-4.59, 4.59, 11.72], [-0.0, 9.18, 11.72], [-0.0, 9.18, 13.88], [1.53, 10.71, 13.88], [-4.59, 4.59, 16.03], [0.0, 9.18, 16.04], [-0.01, 9.17, 18.11], [1.53, 10.71, 18.16], [4.59, 4.59, 7.49], [3.06, 3.06, 7.39], [3.06, 3.06, 9.58], [4.59, 4.59, 9.56], [4.59, 4.59, 11.72], [-3.06, 9.18, 11.72], [3.06, 3.06, 13.88], [-1.53, 10.71, 13.88], [4.59, 4.61, 16.03], [-3.06, 9.18, 16.05], [-3.05, 9.17, 18.11], [4.59, 4.59, 18.18], [4.59, 7.65, 7.49], [3.06, 6.12, 7.39], [3.06, 6.12, 9.58], [4.59, 7.65, 9.56], [-1.53, 1.53, 11.72], [3.06, 6.12, 11.72], [3.06, 6.12, 13.89], [4.59, 7.65, 13.88], [-1.53, 1.53, 16.04], [3.06, 6.12, 16.05], [3.05, 6.11, 18.2], [4.59, 7.65, 18.19], [-1.54, 3.57, 31.17], [0.49, 3.57, 30.48], [-0.52, 2.55, 28.82], [1.51, 2.55, 27.99], [-1.55, 3.57, 26.35], [0.49, 3.56, 25.54], [-0.54, 2.53, 23.9], [1.45, 2.5, 23.1], [-1.56, 3.54, 21.45], [0.42, 3.49, 20.7], [0.49, 5.61, 31.17], [2.53, 5.61, 30.48], [1.52, 4.59, 28.82], [3.55, 4.59, 27.99], [0.49, 5.6, 26.35], [2.53, 5.6, 25.54], [1.5, 4.58, 23.8], [3.59, 4.64, 23.11], [0.47, 5.62, 21.46], [2.6, 5.67, 20.71], [2.53, 7.65, 31.17], [4.57, 7.65, 30.48], [3.56, 6.63, 28.82], [5.59, 6.63, 27.99], [2.53, 7.64, 26.35], [4.57, 7.64, 25.54], [3.56, 6.63, 23.91], [5.61, 6.59, 23.12], [2.55, 7.65, 21.45], [4.57, 7.64, 20.87], [0.49, 1.53, 31.17], [-3.58, 7.65, 30.48], [-4.6, 6.63, 28.82], [-2.56, 6.63, 27.99], [0.49, 1.53, 26.35], [-3.59, 7.64, 25.54], [-4.59, 6.6, 23.87], [-2.52, 6.67, 23.12], [0.47, 1.51, 21.45], [-3.57, 7.65, 20.79], [2.53, 3.57, 31.17], [-1.54, 9.69, 30.48], [-2.56, 8.67, 28.82], [-0.52, 8.67, 27.99], [2.53, 3.57, 26.35], [-1.55, 9.68, 25.54], [-2.63, 8.72, 23.88], [-0.58, 8.61, 23.12], [2.55, 3.54, 21.46], [-1.57, 9.65, 20.79], [4.57, 5.61, 31.17], [0.49, 11.73, 30.48], [-0.52, 10.71, 28.82], [1.51, 10.71, 27.99], [4.57, 5.6, 26.35], [0.49, 11.72, 25.54], [-0.51, 10.67, 23.86], [1.51, 10.7, 23.09], [4.58, 5.61, 21.45], [0.47, 11.74, 20.7], [-3.58, 5.61, 31.17], [-1.54, 5.61, 30.48], [-2.56, 4.59, 28.82], [-0.52, 4.59, 27.99], [-3.58, 5.6, 26.35], [-1.55, 5.6, 25.54], [-2.59, 4.61, 23.87], [-0.58, 4.51, 23.11], [-3.57, 5.62, 21.45], [-1.54, 5.62, 20.79], [-1.54, 7.65, 31.17], [0.49, 7.65, 30.48], [-0.52, 6.63, 28.82], [1.51, 6.63, 27.99], [-1.55, 7.64, 26.35], [0.49, 7.64, 25.54], [-0.47, 6.56, 23.88], [1.58, 6.67, 23.11], [-1.55, 7.64, 21.46], [0.47, 7.62, 20.79], [0.49, 9.69, 31.17], [2.53, 9.69, 30.48], [1.52, 8.67, 28.82], [3.55, 8.67, 27.99], [0.49, 9.68, 26.35], [2.53, 9.68, 25.54], [1.48, 8.68, 23.87], [3.52, 8.68, 23.12], [0.47, 9.66, 21.45], [2.56, 9.65, 20.7]], "largest_force_eV_per_A": 0.058}, "run_times": ["structure search with the learned potential PET-MAD and D3 (186 atoms): 301 s on 16 vCPUs (AMD EPYC).", "r²SCAN+rVV10 relaxation of a slab in our DFT code, 3 runs (90 to 186 atoms): 78 to 746 s each on 16 vCPUs (AMD EPYC, Intel Xeon).", "r²SCAN+rVV10 single point of a slab in our DFT code, 3 runs (90 to 186 atoms): 82 to 437 s each on 16 vCPUs (AMD EPYC)."]}